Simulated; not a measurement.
{"formula": "TlAgTiBr6", "space_group": "P312", "property": "Bader charges", "method": {"name": "r²SCAN+rVV10, with Bader's analysis of the density", "program": "our DFT code", "known_error": "In our tests on over 100 crystals, our DFT code's and VASP's mean charges of an element differed by 0.01 e in the median, and by about 0.3 e at most, in perchlorates, where our DFT code's match a calculation with all the electrons."}, "notes": ["A Bader charge is not an oxidation state: in a salt it's usually smaller, and in an alloy it also counts how the atoms share the space.", "Our own script averages the atoms' charges, and gives any maximum of the density on a bond between two like atoms of a non-metal or metalloid to those atoms.", "The values leave out spin–orbit coupling.", "The remaining notes are on the crystal's structure and ground state.", "r²SCAN+rVV10 puts Cu's and Ag's filled d levels too high, so such a compound's gap is typically 1 to 2 eV too narrow, and can close."], "values": {"mean_charges_e": {"Tl": 0.73, "Ag": 0.55, "Ti": 1.94, "Br": -0.54}, "mean_basin_volumes_Å3": {"Tl": 32.0, "Ag": 20.1, "Ti": 9.3, "Br": 36.3}}, "structure": {"cell": {"a": 7.078, "c": 6.567}, "sites": [["Tl", "1a", 0, 0, 0], ["Ag", "1d", "1/3", "2/3", 0.5], ["Ti", "1f", "2/3", "1/3", 0.5], ["Br", "6l", 0.3917, 0.0329, 0.725]], "relaxed_in": "r²SCAN+rVV10", "starting_structure": "a calculated one from the Alexandria database"}, "ground_state": {"method": "r²SCAN+rVV10", "program": "our DFT code", "energy_above_hull_meV_per_atom": 66, "magnetic_order": "none"}, "run_times": {"this_property": ["Our DFT code, r²SCAN+rVV10 single point with Bader charges (9 atoms, 150 k-points): 45 s on 4 vCPUs (Intel Xeon)."]}}